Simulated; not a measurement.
{"formula": "Pt2Al", "space_group": "Pnma", "property": "surface energy and work function", "of": {"face": "(2 1 0)", "termination": "PtAl, with Pt at 0.17 Å beneath it as cut"}, "method": {"name": "r²SCAN on a slab", "program": "dft", "known_error": "In our r²SCAN tests, work functions were 0.2 eV too low on average and up to 0.7 (37 faces of 16 crystals), and five elements' mean surface energies within 21% of measurement; compounds' are untested."}, "notes": ["The surface stress is rough: in our test on one face of a metal, it went from 0.8 to 1.9 N/m with the mesh and the thickness.", "The cut breaks 25.8 Pt–Al (2.54 to 2.90 Å) and 23.2 Pt–Pt (2.79 to 3.04 Å) bonds per nm², for the two new faces together.", "The slab is bare and stoichiometric. A learned potential (PET-OMat) chose its cut and starting positions, from which r²SCAN relaxed it. A reconstruction may have been missed, and no other thickness was tried.", "The values leave out spin–orbit coupling."], "values": {"surface_energy_J_per_m2": 1.67, "work_function_eV": 5.06, "tensile_surface_stress_averaged_over_directions_N_per_m": 3.7, "outer_atoms_move_out_from_slab_middle_A": {"Al": -0.06, "Pt": -0.11}}, "structure": {"cell": {"a": 5.419, "b": 4.07, "c": 7.94}, "sites": [["Pt", "4c", 0.0455, 0.25, 0.2092], ["Pt", "4c", 0.1594, 0.25, 0.5684], ["Al", "4c", 0.1893, 0.25, 0.8962]], "relaxed_in": "r²SCAN", "starting_structure": "a calculated one from the Materials Project", "slab": {"atoms": 60, "thickness_A": 11.3, "surface_cell": {"a": 7.94, "b": 9.78, "gamma": 90.0}}}, "ground_state": {"method": "r²SCAN", "program": "dft", "energy_above_hull_meV_per_atom": 0, "magnetic_order": "none"}, "run_times": {"this_property": ["The learned potential PET-OMat, first guess at the structure, which DFT may not use (12 atoms): 12 s on 4 vCPUs (AMD EPYC).", "The learned potential PET-OMat, screening and relaxations of candidate slabs, 3 runs (at most 112 atoms): from 35 s (1 face) to 2.2 min (15 faces) on 16 vCPUs, summing to 3.4 min.", "r²SCAN relaxation in a fixed cell, 4 runs (cell with vacuum): from 49 s (24 atoms, 63 k-points, 4 steps) to 9.6 min (60 atoms, 20 k-points, 5 steps) on 16 vCPUs (AMD EPYC), summing to 14 min.", "r²SCAN single point, 7 runs: from 25 s (24 atoms, 140 k-points, cell with vacuum) to 3.6 min (60 atoms, 42 k-points, cell with vacuum) on 16 vCPUs (AMD EPYC), summing to 7.5 min.", "Together these used 6.6 vCPU-hours.", "These runs were for 4 cuts of its faces together."]}}